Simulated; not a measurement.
{"formula": "Ba2IrAu3Sn4", "space_group": "P-4m2", "property": "relaxed structure and formation energy", "method": {"name": "r²SCAN", "program": "dft", "known_error": "On alloys and other crystals with few anions or none in our tests, it missed measured formation enthalpies by 0.05 eV per atom and volumes by 1.5% on average. Its competing phases and elements may have used any of our builds. Put on one zero, their energies agreed within 0.13 meV per atom in nine of ten, but about one magnetic run in fifty ended in another state."}, "notes": ["A learned potential took the relaxation's first steps, and DFT finished it. No distortion of lower symmetry was looked for, except any that an order of spins or orbitals brings, so the crystal may be unstable against one.", "The values with spin–orbit coupling rest on a further run, with no atom moved. All the others leave it out.", "The hull is built from a list of measured and predicted phases of these elements, in the same method. Most of those were relaxed by a learned potential and then loosely by DFT, which in a few left the potential's cell as it was.", "In our tests the cohesive energies of 22 transition metals missed by 0.4 eV per atom on average, and a compound carries its elements' errors in proportion.", "The states at the Fermi level are averaged over about 0.1 eV.", "A label such as Au1 counts that element's sites, in the structure's order.", "The formation energy is relative to bcc Ba, fcc Ir, fcc Au and grey Sn.", "Our list of phases has no other structure of this formula, so none was compared.", "r²SCAN puts grey tin, the reference for Sn, about 0.1 eV per atom too far below white tin, the metal (against the real difference in Mehl et al., arXiv:2010.07168). So a metal's formation energy can be about 0.1 eV too high for each Sn atom, as our fit to measured intermetallics also finds, with a wide scatter. That changes its energy above the hull only where elemental Sn is a competing phase."], "values": {"formation_energy_eV_per_atom": -0.562, "energy_above_hull_meV_per_atom": 56, "cohesive_energy_eV_per_atom": 4.01, "band_gap_eV": 0.0, "states_at_fermi_level_per_eV_per_atom": 0.54, "unenhanced_sommerfeld_coefficient_mJ_per_K2_per_mol_of_atoms": 1.27, "density_g_per_cm3": 9.95, "volume_Å3_per_atom": 25.57, "magnetic_order": "none", "formation_energy_with_spin_orbit_eV_per_atom": -0.566, "band_gap_with_spin_orbit_eV": 0.0, "states_at_fermi_level_with_spin_orbit_per_eV_per_atom": 0.53, "dimensions_of_bonding": 3, "is_polar": false, "nearest_neighbours_Å": {"Au–Sn": 2.71, "Ir–Sn": 2.71, "Ba–Ir": 3.61}, "neighbours": {"Ba": "2 Ir at 3.61 Å, 6 Au (2 at 3.61 and 4 at 3.65 Å) and 8 Sn (4 at 3.67 and 4 at 3.74 Å) [1 more Sn at 3.99 Å]", "Ir": "4 Sn at 2.71 Å, 4 Au at 3.38 Å and 4 Ba at 3.61 Å", "Au1": "4 Sn at 2.71 Å, 4 Ir at 3.38 Å and 4 Ba at 3.61 Å", "Au2": "5 Sn (1 at 2.79 and 4 at 2.83 Å) and 4 Ba at 3.65 Å", "Sn1 and Sn2": "4 Au at 2.83 Å, 4 Sn at 3.38 Å and 4 Ba at 3.74 Å [distorted cuboctahedron]", "Sn3": "2 Ir at 2.71 Å, 3 Au (2 at 2.71 and 1 at 2.79 Å) and 4 Ba at 3.67 Å [1 more Ba at 3.99 Å]"}, "lowest_mixture_of_other_formulas": [{"formula": "BaAu2Sn2", "space_group": "P4/nmm", "share_of_atoms": 0.5, "formation_energy_eV_per_atom": -0.641}, {"formula": "BaIr4Sn6", "space_group": "I-42m", "share_of_atoms": 0.275, "formation_energy_eV_per_atom": -0.419, "structure_is_from": "OQMD"}, {"formula": "BaAuSn", "space_group": "Imm2", "share_of_atoms": 0.15, "formation_energy_eV_per_atom": -0.807, "structure_is_from": "OQMD"}, {"formula": "BaAu2", "space_group": "P6/mmm", "share_of_atoms": 0.075, "formation_energy_eV_per_atom": -0.816, "structure_is_from": "the Materials Project"}], "energy_above_that_mixture_meV_per_atom": 56}, "structure": {"cell": {"a": 4.785, "c": 11.17}, "sites": [["Ba", "2g", 0, 0.5, 0.2426], ["Ir", "1a", 0, 0, 0], ["Au", "1b", 0.5, 0.5, 0], ["Au", "2g", 0, 0.5, 0.6357], ["Sn", "1c", 0.5, 0.5, 0.5], ["Sn", "1d", 0, 0, 0.5], ["Sn", "2g", 0, 0.5, 0.8853]], "relaxed_in": "r²SCAN", "before_relaxation": {"source": "a calculated one from the Alexandria database", "space_group": "P-4m2", "cell": {"a": 4.836, "c": 11.258}, "sites": [["Ba", "2g", 0, 0.5, 0.241], ["Ir", "1a", 0, 0, 0], ["Au", "1b", 0.5, 0.5, 0], ["Au", "2g", 0, 0.5, 0.6378], ["Sn", "1c", 0.5, 0.5, 0.5], ["Sn", "1d", 0, 0, 0.5], ["Sn", "2g", 0, 0.5, 0.8863]]}}, "notes_on_the_results": {"notes": ["No lower state came from starting with parallel or opposed spins."]}, "run_times": {"relaxation_and_ground_state": ["The learned potential PET-MAD, first guess at the structure, which DFT may not use (10 atoms): 11 s on 4 vCPUs (AMD EPYC).", "r²SCAN single point, 6 runs (10 atoms): from 19 s (128 k-points, light settings) to 49 s (384 k-points) on 4 vCPUs (Intel Xeon), summing to 3.9 min.", "r²SCAN single point, 3 runs (20 atoms, 64 k-points, spin-polarised, light settings): 32 to 51 s each on 16 vCPUs (Intel Xeon), summing to 2.2 min.", "r²SCAN relaxation (10 atoms, 144 k-points, 5 steps): 56 s on 4 vCPUs (Intel Xeon).", "r²SCAN single point with band energies (10 atoms, 192 k-points, bands at 101 k-points): 41 s on 16 vCPUs (Intel Xeon).", "r²SCAN single point with density of states (10 atoms, 72 k-points, 576-point k-mesh for the density of states): 62 s on 4 vCPUs (Intel Xeon).", "r²SCAN+SOC single point with density of states (10 atoms, 72 k-points, 576-point k-mesh for the density of states): 44 s on 16 vCPUs (Intel Xeon).", "Together these used 82 vCPU-minutes."]}}